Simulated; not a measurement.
{"formula": "Cu2FeSiSe4", "space_group": "I-42m", "property": "relaxed structure and formation energy", "method": {"name": "r²SCAN", "program": "dft", "known_error": "On compounds other than oxides and halides in our tests, it missed measured formation enthalpies by 0.06 eV per atom and volumes by 1.6% on average. Its competing phases and elements may have used any of our builds. Put on one zero, their energies agreed within 0.13 meV per atom in nine of ten, but about one magnetic run in fifty ended in another state."}, "notes": ["A learned potential took the relaxation's first steps, and DFT finished it. No distortion of lower symmetry was looked for, except any that an order of spins or orbitals brings, so the crystal may be unstable against one.", "The hull is built from a list of measured and predicted phases of these elements, in the same method. Most of those were relaxed by a learned potential and then loosely by DFT, which in a few left the potential's cell as it was.", "In our tests the cohesive energies of 22 transition metals missed by 0.4 eV per atom on average, and a compound carries its elements' errors in proportion.", "Our list of phases has no other structure of this formula, so none was compared.", "Its gap is called direct or indirect in the zone of the magnetic cell, which is twice as large as the crystal's primitive cell and folds its bands.", "r²SCAN can choose the wrong magnetic order, or give one to a crystal that really has none."], "caution": "Some of these results are doubtful; see the notes after them.", "structure": {"cell": {"a": 5.563, "c": 10.885}, "sites": [["Cu", "4d", 0, 0.5, 0.25], ["Fe", "2a", 0, 0, 0], ["Si", "2b", 0, 0, 0.5], ["Se", "8i", 0.2384, 0.2384, 0.3758]], "relaxed_in": "r²SCAN", "before_relaxation": {"source": "a calculated one from the Materials Project", "space_group": "I-42m", "cell": {"a": 5.587, "c": 11.039}, "sites": [["Cu", "4d", 0, 0.5, 0.25], ["Fe", "2a", 0, 0, 0], ["Si", "2b", 0, 0, 0.5], ["Se", "8i", 0.2426, 0.2426, 0.3763]]}}, "values": {"formation_energy_eV_per_atom": -0.375, "energy_above_hull_meV_per_atom": 19, "cohesive_energy_eV_per_atom": 3.78, "band_gap_eV": 0.76, "gap_is_direct": false, "least_direct_gap_eV": 0.84, "density_g_per_cm3": 5.2, "volume_Å3_per_atom": 21.05, "magnetic_order": "antiferromagnetic", "kind_of_order_is_decided_in_this_method": true, "net_moment_μB_per_formula_unit": 0.0, "dimensions_of_bonding": 3, "is_polar": false, "nearest_neighbours_Å": {"Si–Se": 2.31, "Cu–Se": 2.4, "Fe–Se": 2.46}, "neighbours": {"Cu": "4 Se at 2.40 Å [CuSe₄ tetrahedron]", "Fe": "4 Se at 2.46 Å [FeSe₄ tetrahedron]", "Si": "4 Se at 2.31 Å [SiSe₄ tetrahedron]", "Se": "1 Si at 2.31 Å, 2 Cu at 2.40 Å and 1 Fe at 2.46 Å"}, "shortest_distances_of_other_pairs_Å": {"Cu–Fe": 3.89, "Cu–Si": 3.89, "Cu–Cu": 3.93, "Fe–Si": 3.93}, "lowest_mixture_of_other_formulas": [{"formula": "CuFeSe2", "space_group": "P-42m", "share_of_atoms": 0.5, "formation_energy_eV_per_atom": -0.389, "structure_is_from": "our own calculations"}, {"formula": "SiSe2", "space_group": "P2_1/c", "share_of_atoms": 0.268, "formation_energy_eV_per_atom": -0.526, "structure_is_by_analogy": true}, {"formula": "Cu3SiSe4", "space_group": "I-42m", "share_of_atoms": 0.143, "formation_energy_eV_per_atom": -0.36, "structure_is_from": "OQMD"}, {"formula": "Cu4Si", "space_group": "P2_13", "share_of_atoms": 0.089, "formation_energy_eV_per_atom": -0.081, "structure_is_from": "our own calculations"}], "energy_above_that_mixture_meV_per_atom": 19}, "notes_on_the_results": {"notes": ["Through its 4 Se, Cu shares corners with 4 Cu (Cu–Se–Cu 110°), 4 Fe and 4 Si. Through its 4 Se, Fe shares corners with 8 Cu and 4 Si. Through its 4 Se, Si shares corners with 8 Cu and 4 Fe.", "The formation energy is relative to fcc Cu, ferromagnetic bcc Fe, diamond Si and trigonal Se.", "The SiSe₂ in the mixture lies 9 meV per atom below a measured form, which is in space group Ibam (COD 2107125).", "The relaxed crystal is itself among the listed phases, one from the Materials Project, and the Materials Project or the COD lists a sample in its space group.", "Without a U, the gap in r²SCAN of a compound with moments on an open d shell can be several times too narrow."]}, "run_times": {"relaxation_and_ground_state": ["r²SCAN single point, 8 runs: from 7 s (8 atoms, 147 k-points, light settings) to 27 s (16 atoms, 64 k-points, spin-polarised, light settings) on 4 vCPUs (AMD EPYC), summing to 2.0 min.", "r²SCAN single point, 2 runs (16 atoms, spin-polarised): 13 s (64 k-points, light settings) and 30 s (128 k-points) on 16 vCPUs (AMD EPYC).", "r²SCAN relaxation (8 atoms, 147 k-points, spin-polarised, 5 steps): 11 s on 16 vCPUs (AMD EPYC).", "r²SCAN single point with band energies, 2 runs (16 atoms, 128 k-points, spin-polarised): 38 s (bands at 32 k-points) and 65 s (bands at 142 k-points) on 16 vCPUs (AMD EPYC).", "Together these used 50 vCPU-minutes."]}}